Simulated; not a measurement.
{"material": "P4/mmm CoPt(001) on Fm-3m Al(100)", "family": "joints between two conductors", "design": {"substrate": "Al", "film": "CoPt", "fit": 1}, "method": "One abrupt interface between two stoichiometric slabs in vacuum, at 0 K, with the film strained to the substrate. Indices are on the axes of each space group's standard setting. Each crystal was relaxed beforehand in r²SCAN+rVV10 in VASP. The learned potential PET-MAD ranked its faces and endings, and with D3 chose the arrangement, and but for magnetic metals and some other magnets set the film's thinning and inner displacements and each slab's far face, which DFT holds as they are. r²SCAN+rVV10 in our DFT code (PAW, 480 eV, dipole correction) relaxed up to 6 Å on each side of the interface, and the same atoms of each slab alone, for up to three pairs of endings. The values are those of the pair with the highest work of separation less the cost of its two cuts, which is the potential's less what the bare slabs gain in DFT.", "check_against_measurements": {"summary": "The works were compared with published values for 30 pairs. The 6 pairs of solid elements, whose values rest on estimated surface energies, were 0.27 J/m² off (root mean square), but the 24 of a metal on a carbide, nitride or boride, mostly measured as liquid drops and then raised by 28% (the median by which the solid metals' calculated surface energies exceed their liquids' measured surface tensions), were 1.3 J/m² too high on average, and their differences hardly beat predicting none (1.15 against 1.26 J/m²). The work functions of 41 faces, nearly all of elements, were 0.31 eV off, and 0.11 eV too low on average. Works between other compounds, and the distance, are unchecked. About a fifth of the library was added after this comparison: most of its magnets, ordered alloys and semimetals, every crystal of over 24 atoms, and those with Pr, Nd or a noble gas.", "properties": {"work of separation": {"bar": "missed, with an error in a change of 1.18 J/m², against a bar of 0.45 and 1.44 for predicting no change", "least_change_taken_as_resolved": "1.45 J/m²"}, "contact potential": {"bar": "missed, with an error in a change of 0.41 eV, against a bar of 0.30 and 0.82 for predicting no change", "least_change_taken_as_resolved": "0.45 eV"}}}, "warnings": ["Nothing tests how far the two crystals would react in time, or whether this interface could be grown. Other faces, endings or oxygen contents can give very different values."], "substrate": {"formula": "Al", "space_group": "Fm-3m", "lattice_lengths_A": [3.978, 3.978, 3.978], "face": "(100)", "cells_in_the_ending": 1, "outer_planes_before_relaxing": "Al, Al at 2.0 Å", "bare_work_function_eV": 4.26}, "film": {"formula": "CoPt", "space_group": "P4/mmm", "lattice_lengths_A": [2.672, 2.672, 3.711], "face": "(001)", "cells_in_the_ending": 1, "outer_planes_before_relaxing": "Pt, Co at 1.9 Å", "on_the_relaxed_bare_face": "each element's outermost atom lies at a depth of 0.0 Å for Pt and 1.8 Å for Co", "note": "The lattice lengths are the unstrained crystal's, and the bare levels the strained film's.", "bare_work_function_eV": 5.22}, "fit": "9 cells of CoPt(001) on 8 of Al(100), with [010] along [001], in 63.3 Å² and 120 atoms; the film is strained by −0.8% and −0.8% in the plane and +0.8% along its normal", "values": {"work_of_separation_J_per_m2": 4.32, "shortest_distance_across_A": 2.4, "contact_potential_eV": 0.96}, "standard_errors": {}, "definitions": {"work_of_separation_J_per_m2": "The energy to part the interface into two relaxed slabs, with the film still strained.", "shortest_distance_across_A": "The shortest distance between an atom of the substrate and one of the film.", "contact_potential_eV": "The film's work function less the substrate's, on the bare faces that join."}, "search": ["the learned potential PET-MAD, with D3's dispersion, relaxed 32 placings of 2 pairs of endings, and has a work of separation of 4.61 J/m² for this one", "CoPt ends, before relaxing and in one cell of its face, in Pt, Co at 1.9 Å", "the potential has no spin, and was given Ni in place of Co", "in the search, ferromagnetic CoPt kept its bulk's structure throughout"], "other_endings": ["in the same DFT with CoPt ending in Co, Pt at 1.9 Å, which ranks 0.74 J/m² behind: contact potential +0.22 eV and work of separation 3.60 J/m², with a bare work function of 4.48 eV for CoPt and Co–Al nearest across (its joined cell's furthest atom, of Al, moved 0.31 Å)"], "bonding": "shortest distance across 2.40 Å (Pt–Al, the film's atom first); contacts within 1.17 times their covalent radii and 0.7 Å of both atoms' shortest: Pt–Al 34.8 per nm² at 2.40–2.94 Å", "structure": {"cell_A": [[5.625, 5.625, 0.0], [-5.625, 5.625, 0.0], [0.0, 0.0, 38.4]], "symbols": "Al Al Al Al Al Al Al Al Al Al Al Al Al Al Al Al Al Al Al Al Al Al Al Al Al Al Al Al Al Al Al Al Al Al Al Al Al Al Al Al Al Al Al Al Al Al Al Al Co Pt Co Pt Co Pt Co Pt Co Pt Co Pt Co Pt Co Pt Co Pt Co Pt Co Pt Co Pt Co Pt Co Pt Co Pt Co Pt Co Pt Co Pt Co Pt Co Pt Co Pt Co Pt Co Pt Co Pt Co Pt Co Pt Co Pt Co Pt Co Pt Co Pt Co Pt Co Pt Co Pt Co Pt Co Pt Co Pt", "substrate_atoms": 48, "positions_from_the_learned_potential_A": [[-1.41, 4.22, 6.63], [2.81, 8.44, 8.66], [-1.41, 4.22, 10.68], [-2.82, 2.83, 12.69], [-1.47, 4.21, 14.72], [3.01, 8.12, 16.89], [-1.41, 7.03, 6.63], [-2.82, 5.62, 8.66], [-1.41, 7.03, 10.68], [-2.82, 5.62, 12.69], [-1.41, 7.03, 14.64], [-2.63, 5.82, 16.91], [-4.22, 7.03, 6.63], [5.62, 5.62, 8.66], [1.41, 1.41, 10.68], [-5.61, 5.62, 12.68], [-4.23, 6.97, 14.71], [5.33, 5.8, 16.86], [1.4, 4.22, 6.63], [-0.0, 2.81, 8.66], [1.41, 4.22, 10.68], [-0.02, 2.79, 12.67], [1.39, 4.2, 14.49], [0.13, 2.94, 16.54], [1.4, 7.03, 6.63], [-0.0, 5.62, 8.66], [1.41, 7.03, 10.68], [-0.02, 5.64, 12.67], [1.42, 7.1, 14.66], [0.08, 5.6, 16.46], [1.4, 9.84, 6.63], [-0.0, 8.44, 8.66], [1.41, 9.84, 10.68], [0.01, 8.45, 12.67], [-4.21, 4.23, 14.8], [-0.07, 8.37, 16.71], [-1.41, 9.84, 6.63], [2.81, 2.81, 8.66], [4.22, 4.22, 10.68], [-2.8, 8.42, 12.67], [-1.34, 9.85, 14.65], [2.78, 2.89, 16.45], [4.22, 7.03, 6.63], [2.81, 5.62, 8.66], [4.22, 7.03, 10.68], [2.83, 5.64, 12.67], [-1.4, 1.42, 14.65], [2.69, 5.49, 16.42], [1.28, 2.24, 31.77], [-2.47, 7.86, 29.9], [1.28, 2.24, 28.03], [-2.47, 7.86, 26.15], [1.28, 2.24, 24.28], [-2.47, 7.86, 22.41], [1.28, 2.24, 20.54], [-2.47, 7.86, 18.67], [3.15, 4.11, 31.77], [-0.6, 9.74, 29.9], [3.15, 4.11, 28.03], [-0.6, 9.74, 26.15], [3.15, 4.11, 24.28], [-0.6, 9.74, 22.41], [3.15, 4.11, 20.54], [-0.6, 9.74, 18.67], [5.03, 5.99, 31.77], [-4.35, 5.99, 29.9], [5.03, 5.99, 28.03], [-4.35, 5.99, 26.15], [5.03, 5.99, 24.28], [-4.35, 5.99, 22.41], [5.03, 5.99, 20.54], [-4.35, 5.99, 18.67], [-2.47, 5.99, 31.77], [-0.6, 5.99, 29.9], [-2.47, 5.99, 28.03], [-0.6, 5.99, 26.15], [-2.47, 5.99, 24.28], [-0.6, 5.99, 22.41], [-2.47, 5.99, 20.54], [-0.6, 5.99, 18.67], [-0.6, 7.86, 31.77], [1.28, 7.86, 29.9], [-0.6, 7.86, 28.03], [1.28, 7.86, 26.15], [-0.6, 7.86, 24.28], [1.28, 7.86, 22.41], [-0.6, 7.86, 20.54], [1.28, 7.86, 18.67], [1.28, 9.74, 31.77], [-2.47, 4.11, 29.9], [1.28, 9.74, 28.03], [-2.47, 4.11, 26.15], [1.28, 9.74, 24.28], [-2.47, 4.11, 22.41], [1.28, 9.74, 20.54], [-2.47, 4.11, 18.67], [-0.6, 4.11, 31.77], [1.28, 4.11, 29.9], [-0.6, 4.11, 28.03], [1.28, 4.11, 26.15], [-0.6, 4.11, 24.28], [1.28, 4.11, 22.41], [-0.6, 4.11, 20.54], [1.28, 4.11, 18.67], [1.28, 5.99, 31.77], [3.15, 5.99, 29.9], [1.28, 5.99, 28.03], [3.15, 5.99, 26.15], [1.28, 5.99, 24.28], [3.15, 5.99, 22.41], [1.28, 5.99, 20.54], [3.15, 5.99, 18.67], [3.15, 7.86, 31.77], [-0.6, 2.24, 29.9], [3.15, 7.86, 28.03], [-0.6, 2.24, 26.15], [3.15, 7.86, 24.28], [-0.6, 2.24, 22.41], [3.15, 7.86, 20.54], [-0.6, 2.24, 18.67]], "relaxed_positions_A": [[-1.41, 4.22, 6.63], [2.81, 8.44, 8.66], [-1.41, 4.22, 10.68], [-2.83, 2.82, 12.72], [-1.48, 4.22, 14.72], [2.95, 8.23, 16.91], [-1.41, 7.03, 6.63], [-2.82, 5.62, 8.66], [-1.41, 7.03, 10.68], [-2.82, 5.62, 12.73], [-1.41, 7.02, 14.68], [-2.7, 5.75, 16.97], [-4.22, 7.03, 6.63], [5.62, 5.62, 8.66], [1.41, 1.41, 10.68], [-5.62, 5.61, 12.72], [-4.22, 6.96, 14.72], [5.43, 5.76, 16.9], [1.4, 4.22, 6.63], [-0.0, 2.81, 8.66], [1.41, 4.22, 10.68], [-0.02, 2.8, 12.68], [1.4, 4.21, 14.49], [0.05, 2.86, 16.47], [1.4, 7.03, 6.63], [-0.0, 5.62, 8.66], [1.41, 7.03, 10.68], [-0.02, 5.63, 12.68], [1.41, 7.08, 14.69], [0.05, 5.59, 16.51], [1.4, 9.84, 6.63], [-0.0, 8.44, 8.66], [1.41, 9.84, 10.68], [0.01, 8.45, 12.72], [-4.21, 4.23, 14.86], [-0.07, 8.37, 16.76], [-1.41, 9.84, 6.63], [2.81, 2.81, 8.66], [4.22, 4.22, 10.68], [-2.8, 8.42, 12.68], [-1.36, 9.85, 14.68], [2.77, 2.86, 16.51], [4.22, 7.03, 6.63], [2.81, 5.62, 8.66], [4.22, 7.03, 10.68], [2.82, 5.63, 12.67], [-1.42, 1.4, 14.67], [2.72, 5.53, 16.48], [1.29, 2.24, 31.81], [-2.46, 7.87, 29.94], [1.29, 2.24, 28.06], [-2.46, 7.87, 26.19], [1.29, 2.24, 24.32], [-2.47, 7.87, 22.47], [1.28, 2.31, 20.57], [-2.47, 7.85, 18.79], [3.16, 4.12, 31.81], [-0.59, 9.74, 29.94], [3.16, 4.12, 28.06], [-0.59, 9.74, 26.19], [3.16, 4.12, 24.32], [-0.6, 9.74, 22.46], [3.12, 4.13, 20.57], [-0.6, 9.74, 18.75], [5.04, 5.99, 31.81], [-4.34, 5.99, 29.94], [5.04, 5.99, 28.06], [-4.34, 5.99, 26.19], [5.04, 5.99, 24.32], [-4.34, 5.99, 22.45], [5.02, 6.01, 20.62], [-4.34, 5.99, 18.85], [-2.46, 5.99, 31.81], [-0.59, 5.99, 29.94], [-2.46, 5.99, 28.06], [-0.59, 5.99, 26.19], [-2.46, 5.99, 24.32], [-0.59, 5.99, 22.47], [-2.44, 6.01, 20.64], [-0.6, 5.99, 18.78], [-0.59, 7.87, 31.81], [1.29, 7.87, 29.94], [-0.59, 7.87, 28.06], [1.29, 7.87, 26.19], [-0.59, 7.87, 24.32], [1.28, 7.86, 22.46], [-0.6, 7.86, 20.61], [1.28, 7.85, 18.76], [1.29, 9.74, 31.81], [-2.46, 4.12, 29.94], [1.29, 9.74, 28.06], [-2.46, 4.12, 26.19], [1.29, 9.74, 24.32], [-2.46, 4.11, 22.45], [1.26, 9.72, 20.6], [-2.46, 4.12, 18.85], [-0.59, 4.12, 31.81], [1.29, 4.12, 29.94], [-0.59, 4.12, 28.06], [1.29, 4.12, 26.19], [-0.59, 4.12, 24.32], [1.29, 4.12, 22.46], [-0.52, 4.11, 20.57], [1.33, 4.15, 18.2], [1.29, 5.99, 31.81], [3.16, 5.99, 29.94], [1.29, 5.99, 28.06], [3.16, 5.99, 26.19], [1.29, 5.99, 24.32], [3.16, 5.99, 22.47], [1.3, 5.94, 20.57], [3.19, 6.02, 18.78], [3.16, 7.87, 31.81], [-0.59, 2.24, 29.94], [3.16, 7.87, 28.06], [-0.59, 2.24, 26.19], [3.16, 7.87, 24.32], [-0.58, 2.25, 22.47], [3.18, 7.85, 20.62], [-0.57, 2.26, 18.71]], "largest_force_eV_per_A": 0.038}, "run_times": ["structure search with the learned potential PET-MAD and D3 (120 atoms): 175 s on 16 vCPUs (AMD EPYC).", "r²SCAN+rVV10 relaxation of a slab in our DFT code, 5 runs (48 to 120 atoms): 43 to 1,256 s each on 16 vCPUs (Intel Xeon).", "r²SCAN+rVV10 single point of a slab in our DFT code, 5 runs (48 to 120 atoms): 27 to 1,074 s each on 16 vCPUs (Intel Xeon)."]}